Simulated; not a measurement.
{"formula": "Ba2GeTe2F2", "space_group": "P-4m2", "property": "Pockels effect", "method": {"name": "r²SCAN perturbation theory for χ⁽²⁾, the Raman tensors and the Born charges, and r²SCAN+rVV10 finite displacements for the vibrations at Γ, in a clamped cell at 0 K and at low optical frequency", "program": "The DFT code, with our own scripts for combining those by Veithen, Gonze and Ghosez's formula", "known_error": "In our tests on three crystals whose gaps in r²SCAN are under 1.5 eV, CdSe's r was 0.9 times the measured one, GaAs's 1.4 times, and CuCl's had the wrong sign."}, "notes": ["r is in Voigt's notation, with x, y and z along a, b and c. Symmetry gives the entries that aren't listed, and all change sign in the inverted crystal.", "Each largest value is over all polarisations of the light and directions of the field. The field's sense, which isn't given, is the one that makes r positive, and its parts' signs follow that.", "A field E changes the refractive index n by −n³rE/2.", "The values leave out spin–orbit coupling.", "The remaining notes are on the crystal's structure and ground state.", "Without spin–orbit coupling, a narrow gap in r²SCAN+rVV10 of a compound of Sb, Te, Hg or Tl can be too wide as well as too narrow.", "With spin–orbit coupling a gap in r²SCAN+rVV10 is usually too narrow, so it needn't be nearer the real one than the gap without."], "caution": "The crystal's structure or ground state is in some doubt; see the notes after the results.", "structure": {"cell": {"a": 4.481, "c": 10.038}, "sites": [["Ba", "2g", 0, 0.5, 0.3584], ["Ge", "1a", 0, 0, 0], ["Te", "2g", 0, 0.5, 0.8158], ["F", "1c", 0.5, 0.5, 0.5], ["F", "1d", 0, 0, 0.5]], "relaxed_in": "r²SCAN+rVV10", "starting_structure": "a calculated one from the Open Quantum Materials Database"}, "values": {"largest_r_pm_per_V": 6.5, "largest_n3r_pm_per_V": 125, "largest_n3r_over_the_permittivity_along_the_field_pm_per_V": 8.75, "of_the_largest_r": {"light_polarised": "along a", "field": "along c", "electrons_part_pm_per_V": -0.05, "ions_part_pm_per_V": 6.55, "clamped_permittivity_along_the_field": 14.3, "vibrations_that_give_most": [{"frequency_cm-1": 72, "part_pm_per_V": 3.97, "kinetic_energy": "50% on Ba and 45% on Te"}, {"frequency_cm-1": 156, "part_pm_per_V": 3.4, "kinetic_energy": "80% on Ge and 11% on Te"}]}, "r_pm_per_V": {"r13": -6.5, "r51": 0.07}, "electrons_parts_pm_per_V": {"r13": 0.05, "r51": 0.07}, "ions_parts_pm_per_V": {"r13": -6.55, "r51": 0.0}, "refractive_indices_for_light_polarised": {"across c": 2.682, "along c": 2.238}}, "ground_state": {"method": "r²SCAN+rVV10", "program": "dft", "energy_above_hull_meV_per_atom": 97, "magnetic_order": "none"}, "notes_on_the_results": {"notes": ["The electrons' response keeps r²SCAN's own gap, which is about 0.9 eV on its k-mesh, though a mesh can miss the band edges. The cell is clamped, as above its acoustic resonances, so the part that a piezoelectric strain adds is left out.", "The product n³r is largest for about the same light and field as r.", "The ratio of n³r to the clamped permittivity along the field is largest for about the same light and field as r.", "The remaining notes are on the crystal's structure and ground state.", "In a separate calculation of its elastic constants at 0 K, a strain lowered the structure's energy, so it came out mechanically unstable. These values are for it undistorted."]}, "run_times": {"this_property": ["r²SCAN DFPT Raman tensors and χ⁽²⁾ with their ground state (7 atoms, 75 k-points, 324-point k-mesh for the density and further k-points of its own for the field's response): 2.5 min on 16 vCPUs (AMD EPYC).", "r²SCAN+rVV10 finite-difference Γ-point phonons with their ground state (7 atoms, 100 k-points): 68 s on 16 vCPUs (Intel Xeon).", "r²SCAN DFPT permittivity and Born charges with their ground state (7 atoms, 100 k-points, further k-points of its own for the field's response): 20 s on 16 vCPUs (Intel Xeon).", "Together these used 63 vCPU-minutes."]}}